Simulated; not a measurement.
{"formula": "Cs2Li2US4", "space_group": "C2/m", "property": "orbital make-up of the electronic states", "method": {"name": "r²SCAN+rVV10, with Löwdin's projections of the states", "program": "our DFT code", "known_error": "In our tests on 61 crystals, our DFT code and VASP agreed within 0.05 eV on a centre and 1 point on a share nine times in ten, but another choice of orbitals often changes a share by 10 to 60% of itself, and typically moves a centre by 0.1 eV, or by 0.3 for an early metal's d and 0.7 for a metal's p."}, "notes": ["Our DFT code projects the states on free atoms' orbitals, made orthogonal by Löwdin's method, and our own script averages over energy, so counts and shares are approximate.", "A shell's centre is the mean energy of the middle 80% of its filled states, over all its element's atoms, and its marks are the means around their 10% and 90% points. Its count includes its share of the bonds, so a formally empty shell has one too.", "Energies are from the valence-band top, and states are counted down to −12 eV, or −17 for Cs 5p, U 6d and S 3p. A shell may have gaps between its marks, so its centre is a mean and needn't be a level. Weight in a distant band can pull a mark far out, and the centre too.", "In reality the 5f states of U are much changed by spin–orbit coupling and by correlation, which are left out, so their figures are only a rough guide.", "The shares of the highest filled and the lowest empty state are means over any states that are degenerate with them. Those within 0.3 eV can differ, since a flatter band nearby can outweigh that state.", "The rest of the states lies in shells that aren't named, such as most elements' outer s, or in no orbital, as between the atoms. Most metals' empty p shells aren't projected on, so their neighbours' counts and shares take in part of that weight.", "The empty d shell of Cs isn't projected on, so the other atoms' shares take in part of that weight.", "The d shell of U is wide enough to take in part of the neighbours' states, so its weight in the filled states can be too high.", "These states are calculated without spin–orbit coupling, which would split Cs 5p.", "The remaining notes are on the crystal's structure and ground state.", "A partly filled 5f shell has several states in r²SCAN, and a calculation can end in one that is up to 0.1 eV per atom above the lowest, with another gap and another ranking of the magnetic orders.", "The ground state's moments on uranium are the spins alone, without the orbital moments that spin–orbit coupling brings. The real moments on uranium, and their order, may be quite different, or they may vanish.", "r²SCAN puts the filled 5f levels of uranium too high and the empty ones too low, so the real gap may be much wider than r²SCAN's.", "r²SCAN+rVV10 can choose the wrong magnetic order, or give one to a crystal that really has none."], "caution": "The crystal's structure or ground state is in some doubt; see the notes after the results.", "values": {"filled_shells": {"Cs 5p": {"electrons_per_atom": 5.9, "centre_eV": -9.15, "lower_mark_eV": -9.6, "upper_mark_eV": -8.8}, "U 6d": {"electrons_per_atom": 2.4, "centre_eV": null, "lower_mark_eV": null, "upper_mark_eV": -2.5}, "U 5f": {"electrons_per_atom": 2.9, "centre_eV": -0.85, "lower_mark_eV": -2.5, "upper_mark_eV": -0.1}, "S 3p": {"electrons_per_atom": 4.9, "centre_eV": -2.63, "lower_mark_eV": -3.7, "upper_mark_eV": -1.8}}, "shares_within_0.3_eV_of_the_valence_band_top_percent": {"U 5f": 89, "S 3p": 9, "U 6d": 1, "the rest": 1}, "shares_within_0.3_eV_of_the_conduction_band_bottom_percent": {"U 5f": 82, "S 3p": 12, "U 6d": 1, "the rest": 5}, "shares_of_the_highest_filled_state_percent": {"U 5f": 84, "S 3p": 15, "the rest": 1}, "shares_of_the_lowest_empty_state_percent": {"U 5f": 86, "S 3p": 9, "the rest": 5}, "other_spins_edge_below_the_valence_band_top_eV": 1.36, "other_spins_edge_above_the_conduction_band_bottom_eV": 0.82, "top_and_bottom_have_opposite_spins": false}, "structure": {"cell": {"a": 15.004, "b": 4.16, "c": 7.898, "beta": 108.65}, "sites": [["Cs", "4i", 0.14, 0, 0.5623], ["Li", "4i", 0.3194, 0, 0.0152], ["U", "2a", 0, 0, 0], ["S", "4i", 0.189, 0, 0.1448], ["S", "4i", 0.4818, 0, 0.2166]], "relaxed_in": "r²SCAN+rVV10", "starting_structure": "a calculated one from the Alexandria database"}, "ground_state": {"method": "r²SCAN+rVV10", "program": "our DFT code", "energy_above_hull_meV_per_atom": null, "magnetic_order": "ferromagnetic", "kind_of_order_is_decided_in_this_method": false}, "notes_on_the_results": {"notes": ["Part of U 6d lies far down, among the s bands, which pull its lower mark down to −12.6 eV, and can pull its centre too, which comes out at −4.81 eV, so neither is given as a value.", "The highest energy at which Cs 5p holds most of the states is −8.72 eV, and the next band begins 4.55 eV above that.", "The remaining notes are on the crystal's structure and ground state.", "The magnetic order is undecided, since the lowest states are too close to rank with confidence.", "The gap can differ in other magnetic orders that lie close in energy.", "The f electrons can settle in several states here, and a plain start needn't reach the lowest. So after a first relaxation and search of the magnetic orders, our DFT code searched for it, on coarse settings and with no symmetry imposed. The r²SCAN+rVV10 structure and order were then found again, starting from that search's orbitals, which have less symmetry than the structure that is given, as the final ones may. A lower state may still exist, as in a larger cell. The crystal isn't compared with competing phases, since their orbitals weren't searched in that way. The ground state wasn't run with spin–orbit coupling."]}, "run_times": {"this_property": ["Our DFT code, r²SCAN+rVV10 single point with density of states (9 atoms, 128 k-points, 896-point k-mesh for the density of states, spin-polarised): 3.7 min on 16 vCPUs (Intel Xeon)."]}}